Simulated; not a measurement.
{"formula": "Ba2LaZnSe5", "space_group": "Cmc2_1", "property": "electric field gradients and quadrupole couplings", "method": {"name": "r²SCAN+rVV10", "program": "dft", "known_error": "In our tests on 74 crystals, none a known magnet or with a U, 83 quadrupole couplings lay typically 10% from the measured ones, but small ones can be far off, and in four salts with nearly degenerate d orbitals Fe's Mössbauer splittings were mostly 1.6 to 3 times too large."}, "notes": ["The gradients are for atoms at rest. Vzz is the tensor's principal value of largest size. A coupling is the size of eQVzz/h, for the isotope's tabulated quadrupole moment Q (Stone, IAEA, INDC(NDS)-0833, 2021). A site's number counts its element's sites in the structure's order.", "The gradients are those of the magnetic state, whose order, uneven filling of the orbitals or slight distortion can give a site a gradient or an asymmetry that the structure's symmetry forbids. Where it makes a site's atoms differ, the largest is given. An NQR line leaves out the hyperfine field of that order, which would split it.", "The remaining notes are on the crystal's structure and ground state.", "Where the moments lie on non-metals, the gap in r²SCAN+rVV10 can be far narrower than a hybrid functional's.", "r²SCAN+rVV10 can choose the wrong magnetic order, or give one to a crystal that really has none."], "caution": "The crystal's structure or ground state is in some doubt; see the notes after the results.", "structure": {"cell": {"a": 4.4, "b": 17.958, "c": 13.562}, "sites": [["Ba", "4a", 0, 0.1124, 0], ["Ba", "4a", 0, 0.1358, 0.3352], ["La", "4a", 0, 0.176, 0.6628], ["Zn", "4a", 0, 0.4659, 0.2734], ["Se", "4a", 0, 0.0107, 0.6883], ["Se", "4a", 0, 0.3175, 0.0094], ["Se", "4a", 0, 0.3292, 0.32], ["Se", "4a", 0, 0.336, 0.6626], ["Se", "4a", 0, 0.4797, 0.9392]], "relaxed_in": "r²SCAN+rVV10", "starting_structure": "a calculated one from the Alexandria database"}, "values": {"sites": {"Ba1": {"Vzz_1e21_V_per_m2": 2.57, "asymmetry": 0.25, "isotope": "137Ba", "quadrupole_coupling_size_MHz": 14.7, "highest_NQR_line_MHz": 7.41}, "Ba2": {"Vzz_1e21_V_per_m2": 3.6, "asymmetry": 0.62, "isotope": "137Ba", "quadrupole_coupling_size_MHz": 20.5, "highest_NQR_line_MHz": 10.9}, "La": {"Vzz_1e21_V_per_m2": -8.67, "asymmetry": 0.35, "Vzz_axis": "towards a neighbouring Se", "isotope": "139La", "quadrupole_coupling_size_MHz": 43.2, "highest_NQR_line_MHz": 9.14}, "Zn": {"Vzz_1e21_V_per_m2": 2.28, "asymmetry": 0.61, "isotope": "67Zn", "quadrupole_coupling_size_MHz": 6.73, "highest_NQR_line_MHz": 1.9}, "Se1": {"Vzz_1e21_V_per_m2": 19.0, "asymmetry": 0.6}, "Se2": {"Vzz_1e21_V_per_m2": 26.3, "asymmetry": 0.03}, "Se3": {"Vzz_1e21_V_per_m2": 11.5, "asymmetry": 0.24}, "Se4": {"Vzz_1e21_V_per_m2": -4.56, "asymmetry": 0.65}, "Se5": {"Vzz_1e21_V_per_m2": 30.4, "asymmetry": 0.51}}}, "ground_state": {"method": "r²SCAN+rVV10", "program": "dft", "energy_above_hull_meV_per_atom": 102, "magnetic_order": "antiferromagnetic", "kind_of_order_is_decided_in_this_method": false}, "notes_on_the_results": {"notes": ["The remaining notes are on the crystal's structure and ground state.", "The magnetic order is undecided, since the lowest states are too close to rank with confidence.", "The gap depends on the order: in r²SCAN+rVV10 and on the same k-points, another state, with a net moment of 1.0 μB per formula unit, has a gap that is 0.22 eV narrower."]}, "run_times": {"this_property": ["r²SCAN+rVV10 single point with electric field gradients (36 atoms, 48 k-points, spin-polarised): 3.6 min on 16 vCPUs (AMD EPYC)."]}}